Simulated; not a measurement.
{"formula": "Sr2GeS4", "space_group": "Pnma", "property": "Bader charges", "method": {"name": "r²SCAN+rVV10, with Bader's analysis of the density", "program": "our DFT code", "known_error": "In our tests on over 100 crystals, our DFT code's and VASP's mean charges of an element differed by 0.01 e in the median, and by about 0.3 e at most, in perchlorates, where our DFT code's match a calculation with all the electrons."}, "notes": ["Sites are numbered by element in the order of the structure's list, and are given only where an element's atoms differ by 0.05 e or more.", "A Bader charge is not an oxidation state: in a salt it's usually smaller, and in an alloy it also counts how the atoms share the space.", "Our own script averages the atoms' charges, and gives any maximum of the density on a bond between two like atoms of a non-metal or metalloid to those atoms.", "The remaining notes are on the crystal's structure and ground state.", "The gap in r²SCAN+rVV10 is typically 20 to 30% too narrow, by our tests."], "caution": "The crystal's structure or ground state is in some doubt; see the notes after the results.", "values": {"mean_charges_e": {"Sr": 1.58, "Ge": 1.43, "S": -1.15}, "charges_of_unlike_sites_e": {"S1": -1.19, "S2": -1.16, "S3": -1.12}, "mean_basin_volumes_Å3": {"Sr": 19.8, "Ge": 12.1, "S": 30.5}}, "structure": {"cell": {"a": 8.756, "b": 6.665, "c": 11.897}, "sites": [["Sr", "4c", 0.0562, 0.25, 0.1617], ["Sr", "4c", 0.3606, 0.25, 0.895], ["Ge", "4c", 0.2589, 0.25, 0.5559], ["S", "4c", 0.0025, 0.25, 0.8916], ["S", "4c", 0.2326, 0.25, 0.3726], ["S", "8d", 0.1465, 0.5179, 0.6202]], "relaxed_in": "r²SCAN+rVV10", "starting_structure": "a calculated one from the Open Quantum Materials Database"}, "ground_state": {"method": "r²SCAN+rVV10", "program": "our DFT code", "energy_above_hull_meV_per_atom": 52, "magnetic_order": "none"}, "notes_on_the_results": {"notes": ["The remaining notes are on the crystal's structure and ground state.", "The crystal's relaxation moved far from the starting structure.", "The crystal lies 52 meV per atom above another structure of this formula, one from the Materials Project in space group P2_1/m."]}, "run_times": {"this_property": ["Our DFT code, r²SCAN+rVV10 single point with Bader charges (28 atoms, 72 k-points): 28 s on 16 vCPUs (Intel Xeon)."]}}